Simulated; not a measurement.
{"formula": "ZrNbGe", "space_group": "I4/mmm", "property": "orbital make-up of the electronic states", "method": {"name": "r²SCAN, with Löwdin's projections of the states", "program": "our DFT code", "known_error": "In our tests on 61 crystals, our DFT code and VASP agreed within 0.05 eV on a centre and 1 point on a share nine times in ten, but another choice of orbitals often changes a share by 10 to 60% of itself, and typically moves a centre by 0.1 eV, or by 0.3 for an early metal's d and 0.7 for a metal's p."}, "notes": ["Our DFT code projects the states on free atoms' orbitals, made orthogonal by Löwdin's method, and our own script averages over energy, so counts and shares are approximate.", "A shell's centre is the mean energy of the middle 80% of its filled states, over all its element's atoms, and its marks are the means around their 10% and 90% points. Its count includes its share of the bonds, so a formally empty shell has one too.", "Energies are from the Fermi level, and states are counted down to −17 eV. A shell may have gaps between its marks, so its centre is a mean and needn't be a level. Weight in a distant band can pull a mark far out, and the centre too.", "Densities of states are of both spins, and are converged to about 5%, except beside narrow peaks and in dips. Those at the Fermi level are averaged over about 0.1 eV, so beside a steep edge they take in its tail.", "The rest of the states lies in shells that aren't named, such as most elements' outer s, or in no orbital, as between the atoms. Most metals' empty p shells aren't projected on, so their neighbours' counts and shares take in part of that weight."], "values": {"filled_shells": {"Zr 4d": {"electrons_per_atom": 3.1, "centre_eV": -1.85, "lower_mark_eV": -5.5, "upper_mark_eV": -0.4}, "Nb 4d": {"electrons_per_atom": 4.3, "centre_eV": -2.08, "lower_mark_eV": -4.8, "upper_mark_eV": -0.5}, "Ge 4s": {"electrons_per_atom": 1.3, "centre_eV": -9.05, "lower_mark_eV": -9.7, "upper_mark_eV": -6.9}, "Ge 4p": {"electrons_per_atom": 3.0, "centre_eV": -2.94, "lower_mark_eV": -4.5, "upper_mark_eV": -1.4}}, "states_at_the_fermi_level_per_eV_per_atom": 0.45, "mean_states_per_eV_per_atom_in_ranges_from_the_fermi_level": {"−1.5 to 0 eV": 0.77, "−0.3 to 0 eV": 0.6, "0 to 0.3 eV": 0.35, "0 to 1.5 eV": 0.46}, "shares_at_the_fermi_level_percent": {"Nb 4d": 44, "Zr 4d": 38, "Ge 4p": 9, "the rest": 9}, "states_at_the_fermi_level_per_eV_per_atom_of_its_element": {"Zr 4d": 0.51, "Nb 4d": 0.59, "Ge 4s": 0.005, "Ge 4p": 0.12}}, "structure": {"cell": {"a": 3.865, "c": 14.961}, "sites": [["Zr", "4e", 0, 0, 0.177], ["Nb", "4c", 0, 0.5, 0], ["Ge", "4e", 0, 0, 0.3651]], "relaxed_in": "r²SCAN", "starting_structure": "a calculated one from the Alexandria database"}, "ground_state": {"method": "r²SCAN", "program": "our DFT code", "energy_above_hull_meV_per_atom": 0, "magnetic_order": "none"}, "notes_on_the_results": {"notes": ["Within 1.5 eV of the Fermi level the density of states, per eV and atom and averaged over about 0.1 eV, is highest (0.96) at −1.20 eV. It stays above half of that from −2.88 to −0.03 eV, which reaches beyond those 1.5 eV. Within 1.5 eV of the Fermi level it is lowest (0.25) at +0.40 eV."]}, "run_times": {"this_property": ["Our DFT code, r²SCAN single point with density of states (6 atoms, 10×10×10 k-mesh, 18×18×18 k-mesh for the density of states): 17 s on 16 vCPUs (AMD EPYC)."]}}